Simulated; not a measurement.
{"formula": "Mg2PdSi2", "space_group": "P4/mbm", "property": "plasma frequency and Fermi velocity", "method": {"name": "r²SCAN", "program": "The DFT code and BoltzTraP2 26.3.1", "known_error": "In our tests on 28 metals, its plasma frequencies missed the measured ones by 13% in the median and were mostly too high, most of all in the magnets Fe and FeSn, at 1.7 and 2.6 times the measured."}, "notes": ["BoltzTraP2 interpolated the bands from 792 irreducible k-points. The sums over the Fermi surface are at 300 K, without spin–orbit coupling. The plasma frequency is Drude's, unscreened. All electrons are taken to have one mean free path λ, which isn't calculated. Correlations that make electrons heavier are left out."], "caution": "The crystal's structure or ground state is in some doubt; see the notes after the results.", "structure": {"cell": {"a": 6.299, "c": 4.217}, "sites": [["Mg", "4g", 0.1746, 0.6746, 0], ["Pd", "2b", 0, 0, 0.5], ["Si", "4h", 0.3659, 0.8659, 0.5]], "relaxed_in": "r²SCAN", "starting_structure": "a calculated one from the Alexandria database"}, "values": {"plasma_frequency_eV": 4.28, "rms_fermi_velocity_1e5_m_per_s": 6.12, "resistivity_times_mean_free_path_1e-16_ohm_m2": 17.7, "lowest_plasma_frequency_eV": 3.72, "highest_plasma_frequency_eV": 5.21, "resistivity_times_mean_free_path_along_best_axis_1e-16_ohm_m2": 12.9, "resistivity_times_mean_free_path_along_worst_axis_1e-16_ohm_m2": 21.8}, "ground_state": {"method": "r²SCAN", "program": "dft", "energy_above_hull_meV_per_atom": 43, "magnetic_order": "none"}, "notes_on_the_results": {"notes": ["The plasma frequency is 3.72 eV in the ab plane and 5.21 along c, with a root mean square of 4.28. On their own k-mesh, these sums have 0.31 states per eV and atom at the Fermi level.", "The resistivity times λ is 21.8 × 10⁻¹⁶ Ω m² in the ab plane and 12.9 along c, with a harmonic mean of 17.7.", "The remaining notes are on the crystal's structure and ground state.", "Another structure of this formula, one from OQMD in space group C2/m, lies 22 meV per atom below the crystal."]}, "run_times": {"this_property": ["r²SCAN single point with band energies (10 atoms, 300 k-points, bands at 58 k-points): 15 s on 4 vCPUs (Intel Xeon).", "r²SCAN single point with band energies, 6 runs (10 atoms, 300 k-points): from 6 s (bands at 135 k-points) to 19 s (bands at 320 k-points) on 16 vCPUs, summing to 65 s.", "BoltzTraP2, band interpolation and Boltzmann transport, 4 runs (10 atoms, 6 bands): from 5 s (58 irreducible k-points) to 11 s (792 irreducible k-points) on 4 vCPUs (AMD EPYC), summing to 28 s.", "Together these used 20 vCPU-minutes."]}}